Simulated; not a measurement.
{"step": "AlH(CH3)2Cl* → AlH(CH3)2* + Cl*", "face": "IrAl(110)", "about": "Part of a network of reactions for the thermal atomic layer deposition of IrAl on itself. The slab was cut from the crystal at rev-vdW-DF2's lattice (a = 3.006 Å), and is 6.5 Å thick, with its lowest 50% of atoms held and Al and Ir outermost. In rev-vdW-DF2 it had the lowest surface energy, by only 1 to 3%, of 8 endings of 5 low-index faces that aren't polar, each in its smallest cell, at chemical potentials midway between those of the film's equilibria with its two neighbouring solids. In rev-vdW-DF2's tests of this slab with Cl, CO and an adatom, a finer k-mesh than the energies' moved an energy of adsorption by up to 0.04 eV (2.2%), a wider cell (where the site was the same) by 0.02 eV (1.0%), and more held layers by 0.08 eV (4.1%), where the percentages are of those energies' mean size.", "method": "Plane-wave PAW DFT in our DFT code. rev-vdW-DF2 made the structures and vibrations, from starts that learned potentials proposed, and r²SCAN+rVV10, optB88-vdW and RPBE are single points on those structures. optB88-vdW is close kin to rev-vdW-DF2, so their agreement shows little, and RPBE has no dispersion, so it binds large fragments too weakly. A star marks what is adsorbed. Each fragment is alone in its cell on a clean face, where a film that grows is crowded and rough. Energies are electronic, with no zero-point energy unless they say so. The slab is Al32Ir32, with its lowest 32 atoms held, in a cell of 1.02 nm² by 25 Å, with a dipole correction. Its k-mesh is 2×2 shifted for structures and 3×3 for energies, which are extrapolated from a Gaussian smearing of 0.2 eV. Each energy had a search for lower electronic states. rev-vdW-DF2's also tested for a magnet, and the other methods have spin only where it found one. Wavenumbers are with the slab held still, so by the reduced mass the stretch of a bond to one of its atoms is too low, by up to about half where that atom is much the lighter. Reactants and products are each at their lowest found, and apart, from runs that aren't among those timed here. For a metal complex that any cycle doses, a whole silane, H2, O2, O3 and N2O, that is only among the forms in which it lands from the gas. Atoms count as bonded within 1.22 times the sum of their covalent radii plus 0.1 Å, and hollows of different stacking aren't told apart.", "search": "The learned potential PET-MAD began 18 scans and 40 guesses with the bonds half made, and refined the lowest, which it also tried at 24 other places. Another learned potential climbed from 32 copies of the lowest tops. A second search began from a low pose of AlH(CH3)2Cl* that DFT had relaxed, and DFT also tried pulling that apart. DFT tried 2 of the lowest paths, and a lower one may exist. Moves between sites and conformers are taken to be faster than the step. One calculator jumped between all these structures, which is the likely cause of any warning on its trajectory's energy.", "known_errors": ["Against 15 barriers of small molecules on Ru, Rh, Ir and NiAl, derived from measurements (three are those of functionals that match molecular beams, one of them RPBE), the mean absolute error was 0.41 eV (46% of the mean size) in rev-vdW-DF2, 0.50 (55%) in r²SCAN+rVV10, 0.35 (39%) in optB88-vdW and 0.16 (18%) in RPBE. On average rev-vdW-DF2 put the 7 from the gas 0.56 eV (77%) too low, the 5 splittings on the surface 0.29 eV (31%) too low and the 3 recombinations 0.28 eV (22%) too high. In rev-vdW-DF2, 29 differences between them of over 0.2 eV (0.87 on average) were 58% off, and 86% had the right sign. So rev-vdW-DF2 missed our pass mark (0.2 eV and 25%, with differences under 50% off and 85% right in sign). RPBE met it. Trends between faces are barely tested. No measured case had a halogen, a precursor or a large ligand, or was on Mo or a silicide.", "In all 26 whole reactions that were checked against tabulated enthalpies (of metal halides, carbonyls and RuO₄), all four methods put the way from the gaseous precursor to the film too far uphill, by a mean 1.6 to 1.9 eV a molecule (47% to 57% of the mean size). Their spread doesn't show this error, and how it's shared among the steps is unknown.", "A random 162 steps were searched again on PET-MAD alone, about three times as hard and from another seed. In rev-vdW-DF2 its top was over 0.1 eV lower (about 14% of a typical barrier) in 24, and that much higher in 11. Only 10 of the lower ones were converged saddles that lead to the products, and those were at most 0.5 eV lower.", "As a test of the program alone, VASP made r²SCAN+rVV10 single points on the same structures for 1099 steps of smaller fragments without spin. Its barriers differed from our DFT code's by a mean 0.004 eV (0.6% of their mean size), and by at most 0.03."], "outcome": "The top is a saddle that was converged on DFT's forces, with a negative curvature along its mode. DFT relaxations from its two sides gave the structures before and after it. Those could stop at 0.05 eV/Å, so either may be a shelf and no true minimum.", "top_above_the_reactants_eV": {"rev-vdW-DF2": 0.34, "r²SCAN+rVV10": 0.29, "optB88-vdW": 0.39, "RPBE": 0.39, "range": "0.10 eV, 28% of their mean size (0.10 eV without RPBE)"}, "reaction_energy_eV": {"rev-vdW-DF2": 0.23, "r²SCAN+rVV10": 0.3, "optB88-vdW": 0.19, "RPBE": 0.14, "range": "0.16 eV, 74% of their mean size (0.11 eV without RPBE)", "signs": "agree"}, "rates": {"about": "By transition-state theory, at kT/h over the highest in free energy of the top and the two sides, with no tunnelling, diffusion or count of equivalent paths. Where two fragments meet, a constant is per site, and is to be multiplied by both coverages. The adsorbate's atoms vibrate harmonically on a rigid slab, with imaginary modes and those under 50 cm⁻¹ raised to that, which understates the entropy of what is loosely bound.", "°C": [200, 300, 400], "forward": {"rev-vdW-DF2_zero_point_change_to_the_top_eV": -0.02, "rev-vdW-DF2_prefactor_over_the_top_at_300_°C_per_s": "9.2e+12", "log10_rate_constant_per_s": {"rev-vdW-DF2": [9.5, 10.1, 10.6], "r²SCAN+rVV10": [10.1, 10.6, 11.0], "optB88-vdW": [9.0, 9.7, 10.2], "RPBE": [9.0, 9.7, 10.2], "range": [1.1, 0.9, 0.8], "range_without_RPBE": [1.1, 0.9, 0.8]}}, "backward": {"rev-vdW-DF2_zero_point_change_to_the_top_eV": 0.05, "rev-vdW-DF2_prefactor_over_the_top_at_300_°C_per_s": "2.2e+11", "log10_rate_constant_per_s": {"rev-vdW-DF2": [9.7, 10.0, 10.1], "r²SCAN+rVV10": [11.0, 11.1, 11.1], "optB88-vdW": [8.8, 9.2, 9.5], "RPBE": [8.2, 8.7, 9.1], "range": [2.8, 2.4, 2.0], "range_without_RPBE": [2.2, 1.9, 1.6]}}}, "in_rev-vdW-DF2": {"apart": {"AlH(CH3)2Cl*": "Al to 2 Al and 2 Ir; C to 1 Ir; Cl to 1 Al; H to 1 Ir", "AlH(CH3)2*": "Al to 2 Al and 2 Ir; H to 1 Ir", "Cl*": "Cl to 2 Al and 1 Ir"}, "along_the_path": {"before": {"eV_against_the_top_on_the_structures_mesh": -0.38, "parting_Al1–Cl10_Å": 2.28, "bonded": "Al to 2 Al and 2 Ir; C to 1 Ir; Cl to 1 Al; H to 1 Ir"}, "top": {"eV_against_the_top_on_the_structures_mesh": 0.0, "parting_Al1–Cl10_Å": 2.97, "bonded": "Al to 2 Al and 2 Ir; C to 1 Ir; Cl to 1 Al and 1 Ir; H to 1 Ir"}, "after": {"eV_against_the_top_on_the_structures_mesh": -0.01, "parting_Al1–Cl10_Å": 3.32, "bonded": "Al to 2 Al and 2 Ir; C to 1 Ir; Cl to 1 Al and 1 Ir; H to 1 Ir"}}, "at_the_top": {"bonds_to_the_slab_Å": {"Al1–Ir(s)": [2.46, 2.52], "Al1–Al(s)": [2.91, 3.0], "C6–Ir(s)": [2.25], "Cl10–Al(s)": [2.42], "Cl10–Ir(s)": [2.7], "H11–Ir(s)": [1.64]}, "own_bonds_Å": {"Al1–C2": 1.95, "Al1–C6": 2.34}, "bader_charge_e": 0.21, "bader_charges_e": {"Al1": 2.12, "C2": -0.72, "C6": -0.38, "Cl10": -0.69}, "work_function_eV": {"clean": 5.22, "with_it": 4.7}, "d_band_centre_of_the_bonded_atoms_when_clean_eV": -1.69, "largest_move_of_a_slab_atom_Å": 0.29, "wavenumbers_cm-1": "60i 59 83 91 97 108 142 195 205 239 251 277 366 393 640 646 663 674 714 777 1188 1216 1389 1397 1402 1439 1976 2886 2932 2949 2978 3006 3029", "structure_Å": "Al1 0.00 0.00 1.89; C2 -0.54 -0.16 3.76; H3 0.30 -0.03 4.46; H4 -0.99 -1.15 3.93; H5 -1.30 0.60 3.99; C6 1.46 1.80 2.20; H7 1.99 1.00 2.75; H8 2.18 2.63 2.13; H9 0.64 2.18 2.84; Cl10 2.08 -2.11 2.02; H11 -0.73 -1.86 1.31; Al(s) -1.75 1.44 -0.07; Al(s) 1.85 -1.02 -0.12; Ir(s) -0.90 -1.08 -0.12; Ir(s) 0.93 1.44 0.04; Ir(s) 2.72 -3.49 -0.21"}}, "notes_on_the_results": {"doubts": ["AlH(CH3)2Cl* is 1.25 eV higher in rev-vdW-DF2 in the lowest pose found with no bond past the usual limit.", "AlH(CH3)2* is 0.72 eV higher in rev-vdW-DF2 in the lowest pose found with no bond past the usual limit."]}, "run_times": ["a search for a fragment's poses with the learned potential PET-MAD (75 atoms): 469 s on 16 vCPUs (Intel Xeon).", "a search for a step's saddles with the learned potential PET-MAD, 2 runs (75 atoms): 421 to 845 s each on 16 vCPUs (AMD EPYC).", "rev-vdW-DF2 search for a saddle and its ends in our DFT code, with the learned potential PET-MAD choosing the steps, 4 runs (75 atoms): 470 to 1,351 s each on 16 vCPUs (AMD EPYC, Intel Xeon).", "rev-vdW-DF2 relaxation of a slab in our DFT code (64 atoms): 18 s on 16 vCPUs (AMD EPYC).", "rev-vdW-DF2 single point on a slab in our DFT code, with a search for lower electronic states, 3 runs (64 to 75 atoms): 13 to 208 s each on 16 vCPUs (AMD EPYC).", "r²SCAN+rVV10 single point on a slab in our DFT code, with a search for lower electronic states, 2 runs (64 to 75 atoms): 79 to 104 s each on 16 vCPUs (AMD EPYC).", "optB88-vdW single point on a slab in our DFT code, with a search for lower electronic states, 2 runs (64 to 75 atoms): 30 to 88 s each on 16 vCPUs (AMD EPYC, Intel Xeon).", "RPBE single point on a slab in our DFT code, with a search for lower electronic states, 2 runs (64 to 75 atoms): 19 to 28 s each on 16 vCPUs (AMD EPYC).", "searches for saddles and their ends with a learned potential, and not DFT (75 atoms): 7 s on one shared H100.", "rev-vdW-DF2 force constants of an adsorbate by finite differences in our DFT code, 2 runs (75 atoms): 297 to 425 s each on 16 vCPUs (AMD EPYC)."]}